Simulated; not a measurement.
{"formula": "MgHf2Rh3", "space_group": "P4/mmm", "property": "Bader charges", "method": {"name": "r²SCAN, with Bader's analysis of the density", "program": "our DFT code", "known_error": "In our tests on over 100 crystals, our DFT code's and VASP's mean charges of an element differed by 0.01 e in the median, and by about 0.3 e at most, in perchlorates, where our DFT code's match a calculation with all the electrons."}, "notes": ["Sites are numbered by element in the order of the structure's list, and are given only where an element's atoms differ by 0.05 e or more.", "A Bader charge is not an oxidation state: in a salt it's usually smaller, and in an alloy it also counts how the atoms share the space.", "Our own script averages the atoms' charges, and gives any maximum of the density on a bond between two like atoms of a non-metal or metalloid to those atoms.", "Electrons between the atoms, as in an electride, count as an atom's unless the density has a maximum there.", "The values leave out spin–orbit coupling."], "structure": {"cell": {"a": 3.262, "c": 9.346}, "sites": [["Mg", "1a", 0, 0, 0], ["Hf", "2g", 0, 0, 0.3251], ["Rh", "1d", 0.5, 0.5, 0.5], ["Rh", "2h", 0.5, 0.5, 0.1714]], "relaxed_in": "r²SCAN", "starting_structure": "a calculated one from the Alexandria database"}, "values": {"mean_charges_e": {"Mg": 1.58, "Hf": 1.66, "Rh": -1.63}, "charges_of_unlike_sites_e": {"Rh1": -1.5, "Rh2": -1.7}, "mean_basin_volumes_Å3": {"Mg": 5.6, "Hf": 12.8, "Rh": 22.7}}, "ground_state": {"method": "r²SCAN", "program": "our DFT code", "energy_above_hull_meV_per_atom": 25, "magnetic_order": "none"}, "run_times": {"this_property": ["Our DFT code, r²SCAN single point with Bader charges (6 atoms, 864 k-points): 23 s on 4 vCPUs (AMD EPYC)."]}}